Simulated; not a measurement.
{"formula": "NbVAs2", "space_group": "Pnma", "property": "Bader charges", "method": {"name": "r²SCAN, with Bader's analysis of the density", "program": "our DFT code", "known_error": "In our tests on over 100 crystals, our DFT code's and VASP's mean charges of an element differed by 0.01 e in the median, and by about 0.3 e at most, in perchlorates, where our DFT code's match a calculation with all the electrons."}, "notes": ["Sites are numbered by element in the order of the structure's list, and are given only where an element's atoms differ by 0.05 e or more.", "A Bader charge is not an oxidation state: in a salt it's usually smaller, and in an alloy it also counts how the atoms share the space.", "Our own script averages the atoms' charges, and gives any maximum of the density on a bond between two like atoms of a non-metal or metalloid to those atoms.", "Electrons between the atoms, as in an electride, count as an atom's unless the density has a maximum there."], "caution": "The crystal's structure or ground state is in some doubt; see the notes after the results.", "structure": {"cell": {"a": 5.974, "b": 3.432, "c": 12.975}, "sites": [["Nb", "4c", -0.0034, 0.25, 0.1661], ["V", "4c", 0.0084, 0.25, 0.4136], ["As", "4c", 0.1691, 0.25, 0.6994], ["As", "4c", 0.1919, 0.25, 0.9658]], "relaxed_in": "r²SCAN", "starting_structure": "a calculated one from the Open Quantum Materials Database"}, "values": {"mean_charges_e": {"Nb": 1.16, "V": 0.98, "As": -1.07}, "charges_of_unlike_sites_e": {"As1": -1.12, "As2": -1.02}, "mean_basin_volumes_Å3": {"Nb": 14.6, "V": 11.2, "As": 20.4}}, "ground_state": {"method": "r²SCAN", "program": "our DFT code", "energy_above_hull_meV_per_atom": 83, "magnetic_order": "antiferromagnetic"}, "notes_on_the_results": {"notes": ["The remaining notes are on the crystal's structure and ground state.", "Only some starts reach its moments, and DFT often gives such a metal moments that the real one lacks, so this one's may not be real.", "The ground state's bands, in r²SCAN, touch or overlap only slightly, and that functional can close a real gap."]}, "run_times": {"this_property": ["Our DFT code, r²SCAN single point with Bader charges (16 atoms, 330 k-points, spin-polarised): 88 s on 16 vCPUs (AMD EPYC)."]}}